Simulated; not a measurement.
{"formula": "Cs2(UO2)2(SO4)3", "space_group": "P-42_1m", "property": "surface energy and band edges", "of": {"face": "(1 0 1)", "termination": "O, with CsO at 0.33 Å beneath it as cut"}, "method": {"name": "r²SCAN on a slab", "program": "dft"}, "notes": ["The cut breaks 14.6 Cs–O (3.10 to 3.80 Å) and 3.3 U–O (2.37 to 2.40 Å) bonds per nm², for the two new faces together.", "The slab is bare and stoichiometric. A learned potential (PET-OMat) chose its cut and starting positions, from which r²SCAN relaxed it, with its middle held.", "The values leave out spin–orbit coupling.", "The remaining notes are on the crystal's structure and ground state.", "Where empty 5f levels set the gap, that in r²SCAN can be far narrower than a hybrid functional's, and we haven't tested it against measurement.", "With spin–orbit coupling a gap in r²SCAN is usually too narrow, so it needn't be nearer the real one than the gap without."], "caution": "Some of these results are doubtful; see the notes after them.", "values": {"surface_energy_J_per_m2": null, "ionisation_energy_eV": null, "electron_affinity_eV": null}, "structure": {"cell": {"a": 9.689, "c": 8.188}, "sites": [["Cs", "2a", 0, 0, 0], ["Cs", "2c", 0, 0.5, 0.135], ["U", "4e", 0.1941, 0.6941, 0.6373], ["S", "2b", 0, 0, 0.5], ["S", "4e", 0.3329, 0.8329, 0.2528], ["O", "4e", 0.1113, 0.6113, 0.4727], ["O", "4e", 0.2431, 0.7431, 0.1604], ["O", "4e", 0.2765, 0.7765, 0.8049], ["O", "4e", 0.3161, 0.8161, 0.432], ["O", "8f", 0.0188, 0.3055, 0.7889], ["O", "8f", 0.0827, 0.09, 0.3928]], "relaxed_in": "r²SCAN", "starting_structure": "a measured one from the Crystallography Open Database", "slab": {"atoms": 138, "thickness_A": 18.8, "surface_cell": {"a": 9.69, "b": 12.69, "gamma": 90.0}}}, "ground_state": {"method": "r²SCAN", "program": "dft", "energy_above_hull_meV_per_atom": 0, "magnetic_order": "none"}, "notes_on_the_results": {"notes": ["More than 3.5 Å below the face, neighbouring atoms move 0.6 Å against each other as the slab relaxes, so it may no longer be a piece of this crystal. So its figures are unreliable, and none is given as a value.", "The remaining notes are on the crystal's structure and ground state.", "The ground state's band edges weren't searched for again with spin–orbit coupling, so its gap with that may be too wide."], "on_the_method": {"known_error": "None applies, since it gives no value."}}, "run_times": {"this_property": ["The learned potential PET-OMat, first guess at the structure, which DFT may not use (46 atoms): 10 s on 4 vCPUs (AMD EPYC).", "The learned potential PET-OMat, screening and relaxations of candidate slabs, 4 runs: from 3.4 min (at most 128 atoms, 1 face) to 13 min (at most 200 atoms, 7 faces) on 16 vCPUs (Intel Xeon), summing to 26 min.", "r²SCAN relaxation in a fixed cell, 6 runs (4 k-points, cell with vacuum): from 68 s (92 atoms, 8 steps) to 3.5 min (138 atoms, 11 steps) on 16 vCPUs (AMD EPYC), summing to 11 min.", "r²SCAN single point, 7 runs (cell with vacuum): from 42 s (92 atoms, 4 k-points) to 99 s (138 atoms, 9 k-points) on 16 vCPUs, summing to 8.5 min.", "r²SCAN single point, 3 runs (46 atoms): from 31 s (3×3×3 k-mesh) to 47 s (24 k-points) on 4 vCPUs (AMD EPYC), summing to 1.9 min.", "r²SCAN single point with band energies, 4 runs: from 12 s (46 atoms, 3×3×3 k-mesh, bands at 1 k-point) to 4.6 min (138 atoms, 9 k-points, bands at 14 k-points, cell with vacuum) on 16 vCPUs, summing to 10 min.", "HSE06 single point with band energies (46 atoms, 3×3×3 k-mesh, bands at 2 k-points): 4.6 min on 32 vCPUs (AMD EPYC).", "HSE06 single point (92 atoms, 4 k-points, cell with vacuum): 50 min on 32 vCPUs (Intel Xeon).", "Together these used 44 vCPU-hours.", "These runs were for 3 cuts of its faces together."]}}